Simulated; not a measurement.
{"formula": "Ni5GeB", "space_group": "P4/mmm", "property": "optical response and colour of a metal", "method": {"name": "r²SCAN", "program": "dft", "known_error": "In our tests on 21 metals, its reflectance near 633 nm missed the measured one by 4 percentage points in the median, but by 19 to 28 in copper, TiN and AuAl₂, and in an earlier test by 38 in VN."}, "notes": ["The spectrum is that of independent particles, without local fields or spin–orbit coupling. The free electrons' damping isn't calculated, but taken as 0.1 eV. The transitions between bands are smeared by 0.1 eV, and their lifetimes, which would smooth peaks and dips, are left out.", "A reflectance is a flat surface's at normal incidence, and the colour is that of its mirror reflection in daylight. They and ε are means over polarisations. The film is free-standing and has that mean ε, and the sunlight is AM1.5G. The sphere is far smaller than the wavelength, and a value for a range is a mean over photon energy.", "These are the figures of the magnetic order that is given, and can change much with that order. The plasma energy and colour can be far off if the moments are false.", "The lowest plasmon is taken as the first energy at which ε₁ rises through zero with an ε₂ under 2, or under 5 if that zero is sharp. The strongest peak of energy loss can lie far higher. Over 8 eV ε₁ often grazes zero, so the plasmon can be many eV wide, and another zero could have counted. Its energy hasn't been tested against measurement."], "caution": "The crystal's structure or ground state is in some doubt; see the notes after the results.", "values": {"unscreened_plasma_energy_of_free_electrons_eV": 3.69, "least_unscreened_plasma_energy_over_polarisations_eV": 3.53, "polarisation_of_plasmon_and_onset": "along c", "lowest_plasmon_eV": 17.79, "interband_onset_eV": null, "reflectance_percent": {"450 nm": 58, "550 nm": 62, "633 nm": 61, "650 nm": 61}, "permittivity_at_633_nm": {"ε1": -4.4, "ε2": 25}, "interband_ε2": {"0.5 eV": 60, "0.75 eV": 44, "1 eV": 53, "1.25 eV": 40, "1.5 eV": 37, "2 eV": 25, "3 eV": 11, "5 eV": 7.4}, "plasmonic_quality_−ε1/ε2_at_633_nm": 0.18, "colour_CIELAB": {"L*": 83, "a*": -2, "b*": 3, "C*": 4}, "sunlight_absorbed_by_an_opaque_piece_percent": 37, "daylight_through_a_10_nm_film_percent": 19, "width_of_hyperbolic_range_eV": 0.0, "absorption_of_a_small_sphere_in_water_um2_per_um3": {"400 to 700 nm": 16, "700 to 1350 nm": 3.8}, "mean_interband_ε2_from_800_to_2500_nm": 45}, "structure": {"cell": {"a": 3.461, "c": 6.01}, "sites": [["Ni", "1a", 0, 0, 0], ["Ni", "4i", 0, 0.5, 0.3023], ["Ge", "1c", 0.5, 0.5, 0], ["B", "1b", 0, 0, 0.5]], "relaxed_in": "r²SCAN", "starting_structure": "a calculated one from the Alexandria database"}, "ground_state": {"method": "r²SCAN", "program": "dft", "energy_above_hull_meV_per_atom": 41, "magnetic_order": "ferromagnetic", "kind_of_order_is_decided_in_this_method": false}, "notes_on_the_results": {"notes": ["The free electrons' plasma energy is 3.69 eV (3.5 across c and 4.0 along c). The plasmon is given for light polarised along c, where the crystal conducts best. That polarisation's ε₁ first rises through zero at 0.63 eV, but with an ε₂ of 44 that is too damped to count as a plasmon. The lowest zero that is sharp, or has little loss, is the plasmon at 17.79 eV.", "For light polarised along c, the ε₂ of the transitions between bands is already over 1 at 0.3 eV, the lowest energy that is looked at, so no onset is given. A clear window, in which it stays under 1 just above the plasmon, is looked for only where the plasmon lies under 5 eV.", "At 633 nm, depending on the polarisation, it reflects 60% across c and 64% along c, a contrast of 4 points.", "The absorption of a small sphere of it in water has no strong, clear peak between 0.5 and 5 eV, but rises to 63 μm² per μm³ by 5 eV. The sphere's plasmon needs ε₁ near −3.5 and a small ε₂.", "From 3.80 eV to 4.66 eV, ε₁ is negative for one polarisation and positive for another, and that is the widest of several such stretches. But to count as hyperbolic it has to be larger in size than ε₂ in both, and no such range is 0.05 eV wide. Within that stretch it comes nearest at 4.16 eV, where ε is 1.5 + 8.2i across c and −2.8 + 9.1i along c.", "The remaining notes are on the crystal's structure and ground state.", "The magnetic order is undecided, since the lowest states are too close to rank with confidence. DFT often gives a metal weak moments that the real one lacks, so this one's may not be real."]}, "run_times": {"this_property": ["r²SCAN single point with independent-particle optics (7 atoms, 1,210 k-points, 605-point k-mesh for the optics, 105 bands, k·p interpolation between the k-points, spin-polarised): 2.0 min on 4 vCPUs (AMD EPYC)."]}}